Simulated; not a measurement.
{"formula": "C16H14ClNO", "space_group": "P2_1", "property": "electric field gradients and quadrupole couplings", "method": {"name": "r²SCAN+rVV10", "program": "dft", "known_error": "In our tests on 74 crystals, 83 quadrupole couplings of various elements lay typically 10% from the measured ones, and within 25% four times in five, though small ones can be far off."}, "notes": ["The gradients are for atoms at rest. Vzz is the tensor's principal value of largest size. A coupling is the size of eQVzz/h, for the isotope's tabulated quadrupole moment Q (Stone, IAEA, INDC(NDS)-0833, 2021). A site's number counts its element's sites in the structure's order.", "Our tests had no ²H, and no ¹⁴N in a molecule. Where water or a CH₃, NH₃ or NH₄ group turns, a measured coupling is an average, and can be far smaller.", "The remaining notes are on the crystal's structure and ground state.", "In a crystal of molecules, the gap in r²SCAN+rVV10 was typically 35 to 45% narrower than by G₀W₀ in our tests."], "caution": "Some of these results are doubtful; see the notes after them.", "structure": {"cell": {"a": 8.823, "b": 7.358, "c": 9.788, "beta": 100.88}, "sites": [["C", "2a", 0.0251, 0, 0.2781], ["C", "2a", 0.0348, 0.6902, 0.6861], ["C", "2a", 0.0359, 0.484, 0.8785], ["C", "2a", 0.0941, 0.3271, 0.3482], ["C", "2a", 0.1091, 0.4721, 0.2601], ["C", "2a", 0.1839, 0.3747, 0.9163], ["C", "2a", 0.2063, 0.3109, 0.4689], ["C", "2a", 0.2314, 0.5933, 0.2901], ["C", "2a", 0.2919, 0.6537, 0.8213], ["C", "2a", 0.3153, 0.4773, 0.8746], ["C", "2a", 0.3267, 0.4342, 0.5033], ["C", "2a", 0.3397, 0.5759, 0.4124], ["C", "2a", 0.4099, 0.7495, 0.7774], ["C", "2a", 0.4178, -0.0005, 0.151], ["C", "2a", 0.4448, 0.1717, 0.2097], ["C", "2a", 0.4627, 0.4024, 0.889], ["H", "2a", 0.0183, 0.3916, 0.664], ["H", "2a", 0.0228, 0.4878, 0.1664], ["H", "2a", 0.0507, 0.9376, 0.0634], ["H", "2a", 0.0978, 0.6811, 0.6001], ["H", "2a", 0.1508, 0.9955, 0.3029], ["H", "2a", 0.1709, 0.2416, 0.8655], ["H", "2a", 0.2084, 0.3493, 0.0284], ["H", "2a", 0.2416, 0.7006, 0.2168], ["H", "2a", 0.303, 0.9416, 0.1347], ["H", "2a", 0.3524, 0.2473, 0.2422], ["H", "2a", 0.3884, 0.8859, 0.7367], ["H", "2a", 0.4083, 0.4193, 0.6002], ["H", "2a", 0.4344, 0.6713, 0.4382], ["H", "2a", 0.4832, 0.2665, 0.9318], ["O", "2a", 0.0726, 0.6702, 0.9216], ["N", "2a", 0.1449, 0.7424, 0.813], ["Cl", "2a", 0.1975, 0.1294, 0.5821]], "relaxed_in": "r²SCAN+rVV10", "starting_structure": "a measured one from the Crystallography Open Database"}, "values": {"sites": {"C1": {"Vzz_1e21_V_per_m2": 1.29, "asymmetry": 0.56}, "C2": {"Vzz_1e21_V_per_m2": 2.23, "asymmetry": 0.51}, "C3": {"Vzz_1e21_V_per_m2": 3.85, "asymmetry": 0.23}, "C4": {"Vzz_1e21_V_per_m2": 2.34, "asymmetry": 0.35}, "C5": {"Vzz_1e21_V_per_m2": 2.93, "asymmetry": 0.2}, "C6": {"Vzz_1e21_V_per_m2": 0.66, "asymmetry": 0.98}, "C7": {"Vzz_1e21_V_per_m2": -3.42, "asymmetry": 0.92}, "C8": {"Vzz_1e21_V_per_m2": 2.94, "asymmetry": 0.1}, "C9": {"Vzz_1e21_V_per_m2": -2.59, "asymmetry": 0.31}, "C10": {"Vzz_1e21_V_per_m2": 2.6, "asymmetry": 0.24}, "C11": {"Vzz_1e21_V_per_m2": 2.65, "asymmetry": 0.3}, "C12": {"Vzz_1e21_V_per_m2": 2.95, "asymmetry": 0.12}, "C13": {"Vzz_1e21_V_per_m2": 2.66, "asymmetry": 0.19}, "C14": {"Vzz_1e21_V_per_m2": 2.69, "asymmetry": 0.22}, "C15": {"Vzz_1e21_V_per_m2": 2.87, "asymmetry": 0.07}, "C16": {"Vzz_1e21_V_per_m2": 2.87, "asymmetry": 0.12}, "H1": {"Vzz_1e21_V_per_m2": 2.79, "asymmetry": 0.01, "isotope": "2H", "quadrupole_coupling_size_MHz": 0.193, "highest_NQR_line_MHz": 0.145}, "H2": {"Vzz_1e21_V_per_m2": 2.9, "asymmetry": 0.05, "isotope": "2H", "quadrupole_coupling_size_MHz": 0.2, "highest_NQR_line_MHz": 0.153}, "H3": {"Vzz_1e21_V_per_m2": 2.7, "asymmetry": 0.04, "isotope": "2H", "quadrupole_coupling_size_MHz": 0.186, "highest_NQR_line_MHz": 0.142}, "H4": {"Vzz_1e21_V_per_m2": 2.64, "asymmetry": 0.05, "isotope": "2H", "quadrupole_coupling_size_MHz": 0.182, "highest_NQR_line_MHz": 0.139}, "H5": {"Vzz_1e21_V_per_m2": 2.78, "asymmetry": 0.03, "isotope": "2H", "quadrupole_coupling_size_MHz": 0.192, "highest_NQR_line_MHz": 0.146}, "H6": {"Vzz_1e21_V_per_m2": 2.72, "asymmetry": 0.03, "isotope": "2H", "quadrupole_coupling_size_MHz": 0.188, "highest_NQR_line_MHz": 0.142}, "H7": {"Vzz_1e21_V_per_m2": 2.73, "asymmetry": 0.03, "isotope": "2H", "quadrupole_coupling_size_MHz": 0.189, "highest_NQR_line_MHz": 0.143}, "H8": {"Vzz_1e21_V_per_m2": 2.95, "asymmetry": 0.05, "isotope": "2H", "quadrupole_coupling_size_MHz": 0.204, "highest_NQR_line_MHz": 0.155}, "H9": {"Vzz_1e21_V_per_m2": 2.95, "asymmetry": 0.06, "isotope": "2H", "quadrupole_coupling_size_MHz": 0.204, "highest_NQR_line_MHz": 0.156}, "H10": {"Vzz_1e21_V_per_m2": 2.88, "asymmetry": 0.06, "isotope": "2H", "quadrupole_coupling_size_MHz": 0.199, "highest_NQR_line_MHz": 0.152}, "H11": {"Vzz_1e21_V_per_m2": 2.88, "asymmetry": 0.06, "isotope": "2H", "quadrupole_coupling_size_MHz": 0.199, "highest_NQR_line_MHz": 0.153}, "H12": {"Vzz_1e21_V_per_m2": 2.84, "asymmetry": 0.06, "isotope": "2H", "quadrupole_coupling_size_MHz": 0.196, "highest_NQR_line_MHz": 0.15}, "H13": {"Vzz_1e21_V_per_m2": 2.89, "asymmetry": 0.06, "isotope": "2H", "quadrupole_coupling_size_MHz": 0.2, "highest_NQR_line_MHz": 0.153}, "H14": {"Vzz_1e21_V_per_m2": 2.84, "asymmetry": 0.07, "isotope": "2H", "quadrupole_coupling_size_MHz": 0.196, "highest_NQR_line_MHz": 0.15}, "O": {"Vzz_1e21_V_per_m2": -23.5, "asymmetry": 0.85, "isotope": "17O", "quadrupole_coupling_size_MHz": 14.5, "highest_NQR_line_MHz": 3.94}, "N": {"Vzz_1e21_V_per_m2": -13.7, "asymmetry": 0.69, "isotope": "14N", "quadrupole_coupling_size_MHz": 6.76, "highest_NQR_line_MHz": 6.24}, "Cl": {"Vzz_1e21_V_per_m2": 34.4, "asymmetry": 0.14, "Vzz_axis": "towards a neighbouring C", "isotope": "35Cl", "quadrupole_coupling_size_MHz": 67.9, "highest_NQR_line_MHz": 34.1}}}, "ground_state": {"method": "r²SCAN+rVV10", "program": "dft", "energy_above_hull_meV_per_atom": 270, "magnetic_order": "none"}, "notes_on_the_results": {"notes": ["Among the atoms of Cl, Vzz lies along 2 different directions.", "By Löwdin's projections, Cl's p orbital along the axis of Vzz holds 1.29 electrons, and the two across it 1.93 each on average. These counts move charge from anions to cations, so they compare only between sites with like neighbours, and to about 0.03 electron. In our tests such counts followed large changes of a gradient, but not always those of about 10%.", "Where the asymmetry is near 1, Vzz's sign and axis say little."]}, "run_times": {"this_property": ["r²SCAN+rVV10 single point with electric field gradients (66 atoms, 60 k-points): 19 s on 16 vCPUs (AMD EPYC).", "r²SCAN+rVV10 single point (66 atoms, 60 k-points): 51 s on 16 vCPUs (AMD EPYC).", "Together these used 19 vCPU-minutes."]}}